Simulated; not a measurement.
{"formula": "NaGdRe4O16·4H2O", "space_group": "P-4n2", "property": "lattice thermal conductivity", "of": {"temperature_K": 600}, "method": {"name": "the phonons' Boltzmann equation with three-phonon, four-phonon and isotope scattering but none by spins, and wave-like tunnelling between branches, on forces from r²SCAN", "program": "The DFT code, phono3py 4.13 and FourPhonon 1.3, with our own scripts for the force constants", "known_error": "In our tests near 300 K, some in PBEsol, crystals that were too anharmonic for this method or had imaginary modes came out at 0.3 to 4 times the measured value."}, "notes": ["The forces are those of the ferromagnetic state that was calculated, at 0 K. Heat that the spins carry is left out, and so is their scattering of phonons. That scattering would lower the lattice's part, above all where the spins are disordered. In our test at 300 K, MnF₂, MnO and MnTe, and NiO and Fe₂O₃ with a U, came out at 0.7 to 1.4 times their measured conductivities, but Cr₂O₃ at 3.4 times.", "An element's sites are numbered in the order in which the structure lists them.", "Wavevectors q are in the reciprocal axes of the conventional cell.", "The values leave out spin–orbit coupling.", "The remaining notes are on the crystal's structure and ground state.", "The gap in r²SCAN is typically 20 to 30% too narrow, by our tests.", "r²SCAN can choose the wrong magnetic order, or give one to a crystal that really has none."], "caution": "Some of these results are doubtful; see the notes after them.", "values": {"conductivity_W_per_m_K": null}, "structure": {"cell": {"a": 12.476, "c": 5.731}, "sites": [["Na", "2a", 0, 0, 0], ["Gd", "2c", 0, 0.5, 0.25], ["Re", "8i", 0.0918, 0.2098, 0.4445], ["O", "8i", 0.0225, 0.141, 0.6562], ["O", "8i", 0.0511, 0.1699, 0.1696], ["O", "8i", 0.0591, 0.6463, 1.014], ["O", "8i", 0.0631, 0.3463, 0.4656], ["O", "8i", 0.1913, 0.7726, 0.5168], ["H", "8i", 0.0225, 0.7151, 0.0175], ["H", "8i", 0.1352, 0.6618, -0.0074]], "relaxed_in": "r²SCAN", "starting_structure": "a measured one from the Crystallography Open Database"}, "ground_state": {"method": "r²SCAN", "program": "dft", "energy_above_hull_meV_per_atom": 4, "magnetic_order": "ferromagnetic", "kind_of_order_is_decided_in_this_method": false}, "notes_on_the_results": {"notes": ["The conductivity isn't settled, since at 600 K the calculated widths of its phonons are on average 66.4% of their frequencies, counting none as over 100%, and we trust this perturbation theory only up to 8%. Without four-phonon scattering, whose calculated rates are unsure once they are so high, the mean width would be 12.6%. The fitted force constants give no imaginary phonon.", "The solution itself came to 1.92 W/(m K), as a mean over directions. That and the figures below may be far off, and count as no values. In our tests, crystals that were too anharmonic mostly came out at 0.4 to 0.9 times their measured conductivities, but CuI at 4 times. The force constants were fitted to the forces in 36 randomly displaced supercells, with Born charges found by perturbation theory with PBEsol, on the crystal as relaxed in that.", "By direction, the solution came to 2.14 W/(m K) in the plane of a and b, and 1.48 along c.", "The heat capacity is 2.55 MJ/(m³ K). In displacements as large as classical thermal motion's, the cubic forces are 24% of the harmonic ones. The strongest bonds set that figure, which says little of a loosely held atom. Over all the modes, most of which carry little heat, the phonons' widths are on average 66.4% of their frequencies, and would be 12.6% without four-phonon scattering. Four-phonon collisions make 78% of the scattering of those that carry the heat.", "Half of the heat is carried by phonons below 42 cm⁻¹, and nine tenths below 894, in a spectrum that reaches 3626 and whose widest gap runs from 1648 to 3475. Half is carried by free paths of over 0.07 nm, in modes that hold 2.1% of the heat capacity. Half is carried by phonons that are faster than 0.78 km/s, and half by those that live longer than 0.10 ps. These medians follow whichever modes still carry the heat, so more scattering can raise them.", "By frequency, in steps of 100 cm⁻¹ from zero, the shares of the heat are 63, 13, 2, 9, 0, 3, 1, 0, 1 and 10%. By branch, counted from the lowest at each wavevector, the first 6 carry 14, 16, 3, 4, 2 and 5%, and the other 198 together 55%.", "These are the 8 modes with the largest shares of the heat on this mesh of 63 wavevectors, each with its number of equivalent wavevectors, its frequency, speed and lifetime, and their joint share: branch 2 at q = (1/3, 1/3, 3/7), ×8, 27 cm⁻¹, 1.2 km/s, 0.41 ps, 5.3%; branch 2 at q = (1/3, 1/3, 1/7), ×8, 20 cm⁻¹, 1.1 km/s, 0.38 ps, 5.2%; branch 1 at q = (1/3, 1/3, 0), ×4, 10 cm⁻¹, 0.98 km/s, 0.61 ps, 3.9%; branch 4 at q = (1/3, 1/3, 1/7), ×8, 27 cm⁻¹, 1.1 km/s, 0.29 ps, 3.2%; branch 1 at q = (1/3, 0, 1/7), ×8, 16 cm⁻¹, 1.2 km/s, 0.14 ps, 2.6%; branch 1 at q = (1/3, 1/3, 1/7), ×8, 19 cm⁻¹, 1.4 km/s, 0.12 ps, 2.6%; branch 1 at q = (1/3, 0, 0), ×4, 8 cm⁻¹, 0.93 km/s, 0.29 ps, 2.0%; branch 8 at q = (0, 0, 1/7), ×2, 35 cm⁻¹, 1.3 km/s, 0.47 ps, 1.7%. The modes nearest Γ also stand for the longer waves that the mesh misses, so their shares, and those of the lowest frequencies, depend on the mesh. The four-phonon rates are sampled at random, so the lifetime and share of a mode that is scattered mostly that way can be far off.", "It would be 4% higher without four-phonon scattering, the same with one isotope of each element, and the same by relaxation times. Tunnelling between modes gives 100% of it, or 1.9 W/(m K), which is left out of the shares of the heat above. In grains of 100 nm, whose walls scatter every phonon, it is 1.92 W/(m K), or 100% as much. That includes 1.9 W/(m K) of tunnelling, which was calculated again with the walls' scattering added to the modes' widths. Of the heat in those grains, tunnelling aside, half is carried below 42 cm⁻¹ and nine tenths below 895, and the lowest three branches carry 34%. With tunnelling, the conductivity within such a grain is 2.14 W/(m K) along a, 2.14 along b and 1.48 along c. Tunnelling isn't calculated again for the mean values without four-phonon scattering and with one isotope of each element, but is held at 1.9 W/(m K).", "By the fitted force constants, the lowest optical mode at Γ is 19 cm⁻¹, with 78% of its kinetic energy on O (33% on O5 and 17% on O4) and 20% on Re; and the lowest mode of the waves that double the cell, at X, is 12 cm⁻¹, moving the atoms mostly along c, with 57% of its kinetic energy on Re, 28% on O and 13% on Gd. Under 40 cm⁻¹ the fit can be off by tens of cm⁻¹, and can hide a weak instability. A mode can be low because its atoms are heavy, so these shares needn't show which atom is held most loosely.", "At 600 K its phonons are strongly damped. Heat then also shifts their frequencies, which is left out, and can change the value by a third or more. The widths and the four-phonon share may be too high, and the conductivity too low, since the crystal has stiff bonds, with phonons up to 3626 cm⁻¹, and where such bonds swing, as in a molecular ion, this method can overstate four-phonon scattering. Hydrogen's zero-point motion is large, and its effect on the force constants is left out. In our test, r²SCAN gave LiH 1.5 times its measured conductivity, and NaH 3 times a pressed pellet's.", "In its harmonic spectrum, by frozen waves, a mode at Γ or on the zone's boundary is too soft, beside the calculation's noise, to be sure of its frequency or that it's real.", "The remaining notes are on the crystal's structure and ground state.", "The crystal's relaxation moved far from the starting structure.", "The magnetic order is undecided, since the lowest states are too close to rank with confidence."]}, "run_times": {"this_property": ["Drawing of randomly displaced supercells: 6 s on 4 vCPUs (AMD EPYC).", "r²SCAN single point, 40 runs (spin-polarised): from 51 s (204 atoms, 1 k-point) to 5.7 min (340 atoms, 2 k-points) on 16 vCPUs, summing to 83 min.", "PBEsol single point (68 atoms, 12 k-points, spin-polarised): 91 s on 4 vCPUs (Intel Xeon).", "PBEsol single point (68 atoms, 63 k-points, spin-polarised): 87 s on 16 vCPUs (Intel Xeon).", "PBEsol relaxation (68 atoms, 12 k-points, spin-polarised, 7 steps): 42 s on 16 vCPUs (Intel Xeon).", "PBEsol single point with band energies, 2 runs (68 atoms, 63 k-points, spin-polarised): 1.7 min (bands at 11 k-points) and 3.3 min (bands at 35 k-points) on 16 vCPUs (Intel Xeon).", "PBEsol DFPT permittivity and Born charges with their ground state (68 atoms, 12 k-points, further k-points of its own for the field's response, spin-polarised): 84 s on 16 vCPUs (Intel Xeon).", "phono3py and FourPhonon, phonon Boltzmann transport with three-phonon scattering and randomly sampled four-phonon processes, after a fit of force constants to given forces (68 atoms, 63 three-phonon q-points): 14 min on 16 vCPUs (AMD EPYC).", "Together these used 28 vCPU-hours."]}}